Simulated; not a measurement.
{"formula": "LiTaO3", "space_group": "Pnma", "property": "phonon spectrum", "method": {"name": "harmonic phonons by finite displacements in r²SCAN", "program": "Our DFT code for the forces and phonopy 4.13 for the interpolation, with our own scripts for the force constants and sums", "known_error": "In our tests of r²SCAN, 11 of 136 crystals with a measured structure had an imaginary mode, and in 7 crystals whose lowest mode was at 20i to 73i cm⁻¹, VASP's lay within 9 cm⁻¹ of it."}, "notes": ["The force constants are from frozen waves at 9 distinct wavevectors, on a superlattice that is at least 13 Å across.", "The LO–TO splitting is from Born charges and ε∞ found by perturbation theory in our DFT code with r²SCAN.", "The optical frequencies at Γ are without the shift of the longitudinal modes.", "The zone's boundary is listed only where a wave doubles the cell.", "The dispersion's lines are in the reciprocal axes of the conventional cell, and run from Γ up to the wave that doubles the primitive cell. A point with * is interpolated, which is least sure for the lowest branches, and can make a real mode imaginary. At ζ = 0 the longitudinal modes have their shift for that direction. A mode with * that lies below the lowest calculated one may be the interpolation's own error.", "A negative frequency is an imaginary one.", "Wavevectors q are in the reciprocal axes of the conventional cell.", "The values leave out spin–orbit coupling.", "The remaining notes are on the crystal's structure and ground state.", "In a wide-gap oxide of Ti, V, Nb, Ta, Mo or W, the gap in r²SCAN is typically 0 to 15% below the measured edge of absorption, by our tests."], "caution": "Some of these results are doubtful; see the notes after them.", "structure": {"cell": {"a": 5.076, "b": 8.499, "c": 4.702}, "sites": [["Li", "4a", 0, 0, 0], ["Ta", "4c", 0.0564, 0.25, 0.4431], ["O", "4c", 0.3917, 0.25, 0.6924], ["O", "8d", 0.2022, 0.6023, 0.7068]], "relaxed_in": "r²SCAN", "starting_structure": "a calculated one from the Materials Project"}, "values": {"has_imaginary_modes": true, "most_imaginary_frequency_cm-1": -92, "most_imaginary_at": "q = (0, 0, 1/2)", "highest_frequency_cm-1": 898, "optical_frequencies_at_gamma_cm-1": [-47, 49, 68, 83, 90, 152, 153, 161, 183, 196, 202, 223, 227, 244, 252, 257, 263, 263, 268, 304, 320, 322, 328, 332, 344, 362, 362, 371, 412, 417, 417, 425, 434, 437, 442, 448, 456, 508, 532, 547, 554, 564, 573, 579, 582, 603, 624, 628, 632, 645, 647, 662, 663, 686, 728, 828, 830], "highest_longitudinal_frequency_at_gamma_cm-1": 898, "frequencies_at_zone_boundary_cm-1": {"q = (0, 0, 1/2)": [-92, -92, 86, 86, 101, 101, 116, 116, 131, 131, 172, 172, 182, 182, 184, 184, 233, 233, 266, 266, 272, 272, 273, 273, 301, 301, 377, 377, 396, 396, 421, 421, 431, 431, 441, 441, 461, 461, 464, 464, 478, 478, 563, 563, 567, 567, 594, 594, 613, 613, 624, 624, 640, 640, 664, 664, 765, 765, 883, 883], "q = (1/2, 0, 1/2)": [-72, -72, 94, 94, 102, 102, 102, 102, 108, 108, 146, 146, 211, 211, 235, 235, 238, 238, 241, 241, 358, 358, 359, 359, 392, 392, 408, 408, 419, 419, 420, 420, 439, 439, 456, 456, 458, 458, 484, 484, 506, 506, 518, 518, 566, 566, 591, 591, 595, 595, 611, 611, 628, 628, 648, 648, 797, 797, 809, 809], "q = (0, 1/2, 1/2)": [-60, -60, 68, 68, 95, 95, 115, 115, 132, 132, 164, 164, 182, 182, 185, 185, 232, 232, 268, 268, 272, 272, 279, 279, 299, 299, 372, 372, 402, 402, 424, 424, 436, 436, 444, 444, 450, 450, 462, 462, 478, 478, 550, 550, 580, 580, 590, 590, 613, 613, 635, 635, 648, 648, 650, 650, 764, 764, 881, 881], "q = (1/2, 0, 0)": [-45, -45, 73, 73, 106, 106, 116, 116, 161, 161, 169, 169, 214, 214, 231, 231, 261, 261, 295, 295, 321, 321, 347, 347, 364, 364, 376, 376, 387, 387, 424, 424, 445, 445, 447, 447, 450, 450, 469, 469, 520, 520, 546, 546, 564, 564, 576, 576, 598, 598, 628, 628, 635, 635, 673, 673, 792, 792, 829, 829], "q = (0, 1/2, 0)": [37, 37, 53, 53, 63, 63, 94, 94, 162, 162, 176, 176, 198, 198, 235, 235, 246, 246, 253, 253, 273, 273, 315, 315, 322, 322, 345, 345, 354, 354, 396, 396, 415, 415, 426, 426, 450, 450, 454, 454, 522, 522, 550, 550, 579, 579, 594, 594, 626, 626, 640, 640, 660, 660, 663, 663, 718, 718, 829, 829], "q = (1/2, 1/2, 1/2)": [52, 52, 52, 52, 106, 106, 106, 106, 121, 121, 121, 121, 221, 221, 221, 221, 243, 243, 243, 243, 362, 362, 362, 362, 396, 396, 396, 396, 424, 424, 424, 424, 448, 448, 448, 448, 466, 466, 466, 466, 513, 513, 513, 513, 575, 575, 575, 575, 607, 607, 607, 607, 639, 639, 639, 639, 802, 802, 802, 802], "q = (1/2, 1/2, 0)": [69, 69, 69, 69, 105, 105, 105, 105, 162, 162, 162, 162, 214, 214, 214, 214, 290, 290, 290, 290, 328, 328, 328, 328, 368, 368, 368, 368, 416, 416, 416, 416, 437, 437, 437, 437, 461, 461, 461, 461, 532, 532, 532, 532, 572, 572, 572, 572, 605, 605, 605, 605, 663, 663, 663, 663, 808, 808, 808, 808]}, "dispersion_cm-1": {"(ζ, 0, 0)": {"ζ = 0": [-47, 0, 0, 0, 49, 68, 83, 90, 152, 153, 161, 188, 196, 223, 227, 244, 248, 252, 257, 263, 268, 300, 320, 322, 326, 328, 332, 344, 362, 371, 408, 411, 417, 417, 425, 434, 437, 448, 456, 508, 515, 532, 547, 554, 564, 573, 579, 603, 606, 624, 632, 645, 647, 662, 663, 686, 722, 825, 828, 830], "ζ = 1/4*": [-51, 12, 53, 67, 86, 99, 109, 115, 121, 153, 165, 183, 212, 222, 237, 239, 255, 266, 270, 283, 293, 317, 323, 347, 349, 350, 356, 366, 373, 386, 398, 418, 422, 428, 429, 442, 443, 464, 477, 490, 512, 517, 538, 549, 565, 571, 577, 600, 606, 612, 624, 637, 638, 653, 664, 679, 746, 818, 825, 832], "ζ = 1/3*": [-51, -24, 60, 84, 92, 95, 108, 129, 142, 147, 167, 187, 205, 217, 231, 248, 249, 267, 278, 298, 306, 324, 326, 348, 356, 362, 366, 370, 390, 395, 404, 412, 419, 427, 439, 445, 445, 478, 480, 495, 499, 518, 530, 552, 565, 565, 576, 598, 598, 603, 626, 632, 634, 648, 667, 677, 762, 812, 826, 832], "ζ = 1/2": [-45, -45, 73, 73, 106, 106, 116, 116, 161, 161, 169, 169, 214, 214, 231, 231, 261, 261, 295, 295, 321, 321, 347, 347, 364, 364, 376, 376, 387, 387, 424, 424, 445, 445, 447, 447, 450, 450, 469, 469, 520, 520, 546, 546, 564, 564, 576, 576, 598, 598, 628, 628, 635, 635, 673, 673, 792, 792, 829, 829]}, "(0, ζ, 0)": {"ζ = 0": [-47, 0, 0, 0, 68, 83, 90, 152, 153, 161, 164, 183, 196, 202, 223, 236, 244, 252, 257, 263, 263, 268, 304, 320, 322, 328, 332, 344, 362, 366, 371, 412, 417, 417, 425, 434, 442, 448, 456, 458, 508, 532, 554, 564, 573, 577, 582, 603, 624, 629, 632, 645, 647, 662, 663, 686, 698, 728, 828, 830], "ζ = 1/4*": [18, 22, 26, 29, 64, 76, 84, 132, 155, 165, 168, 181, 196, 200, 232, 234, 246, 247, 255, 259, 260, 281, 303, 320, 324, 328, 332, 345, 359, 361, 379, 413, 415, 416, 420, 433, 444, 451, 455, 456, 512, 530, 552, 555, 578, 581, 583, 601, 625, 628, 635, 645, 649, 663, 663, 675, 708, 726, 829, 830], "ζ = 1/2": [37, 37, 53, 53, 63, 63, 94, 94, 162, 162, 176, 176, 198, 198, 235, 235, 246, 246, 253, 253, 273, 273, 315, 315, 322, 322, 345, 345, 354, 354, 396, 396, 415, 415, 426, 426, 450, 450, 454, 454, 522, 522, 550, 550, 579, 579, 594, 594, 626, 626, 640, 640, 660, 660, 663, 663, 718, 718, 829, 829]}, "(0, 0, ζ)": {"ζ = 0": [-47, 0, 0, 0, 49, 68, 83, 90, 152, 153, 172, 183, 196, 202, 223, 227, 252, 255, 257, 263, 263, 268, 304, 322, 328, 332, 344, 362, 362, 371, 393, 411, 417, 417, 425, 437, 442, 448, 456, 461, 508, 532, 547, 564, 573, 579, 582, 589, 615, 624, 629, 632, 645, 647, 662, 686, 728, 772, 828, 898], "ζ = 1/4*": [-83, 25, 50, 66, 74, 91, 99, 102, 137, 150, 164, 172, 175, 201, 211, 220, 232, 242, 252, 253, 266, 276, 289, 298, 325, 328, 361, 365, 367, 405, 407, 415, 418, 435, 435, 438, 439, 453, 456, 459, 498, 516, 558, 562, 564, 584, 587, 590, 602, 615, 630, 634, 634, 647, 657, 677, 751, 772, 854, 894], "ζ = 5/12*": [-100, -73, 70, 84, 110, 113, 114, 115, 115, 145, 153, 170, 175, 186, 195, 198, 224, 241, 258, 259, 270, 277, 279, 287, 291, 312, 370, 380, 388, 401, 417, 423, 427, 434, 440, 441, 456, 459, 461, 461, 484, 486, 563, 563, 563, 573, 593, 596, 604, 618, 621, 629, 637, 643, 661, 667, 762, 768, 876, 888], "ζ = 1/2": [-92, -92, 86, 86, 101, 101, 116, 116, 131, 131, 172, 172, 182, 182, 184, 184, 233, 233, 266, 266, 272, 272, 273, 273, 301, 301, 377, 377, 396, 396, 421, 421, 431, 431, 441, 441, 461, 461, 464, 464, 478, 478, 563, 563, 567, 567, 594, 594, 613, 613, 624, 624, 640, 640, 664, 664, 765, 765, 883, 883]}}, "density_of_states": {"bin_width_cm-1": 50, "percent_of_modes": [1, 6, 7, 5, 8, 6, 6, 7, 13, 7, 4, 9, 9, 3, 0, 3, 3, 1], "percent_imaginary": 1.9}, "mean_frequency_cm-1": null, "zero_point_energy_meV_per_atom": null, "vibrational_entropy_J_per_K_mol_atoms": null, "isochoric_heat_capacity_J_per_K_mol_atoms": null}, "ground_state": {"method": "r²SCAN", "program": "our DFT code", "energy_above_hull_meV_per_atom": 111, "magnetic_order": "none"}, "notes_on_the_results": {"notes": ["There are imaginary modes at 6 of the 9 wavevectors that were calculated. The lowest calculated mode is 92i cm⁻¹ at q = (0, 0, 1/2). It has 55% of its kinetic energy on O and 45% on Li. Li moves furthest. So the crystal would distort at 0 K, unless zero-point motion prevents it. Heat can make such a structure stable, which harmonic phonons can't show.", "The sums over the modes don't count as values, since they need every mode to be real. With every imaginary mode, which is 1.9% of all, taken as a real one of the same size, the sums over the zone give a mean frequency of 396 cm⁻¹, a zero-point energy of 73.6 meV per atom, and at 298 K an entropy of 18.1 and a heat capacity of 18.1 J/(K·mol of atoms). The lowest gap in the spectrum runs from 686 to 698 cm⁻¹.", "The remaining notes are on the crystal's structure and ground state.", "The crystal lies 111 meV per atom above another structure of this formula, a measured one (COD 2101846) in space group R3c."]}, "run_times": {"this_property": ["Our DFT code, r²SCAN single point (20 atoms, 128 k-points): 15 s on 4 vCPUs (AMD EPYC).", "Our DFT code, r²SCAN single point, 110 runs: from 7 s (20 atoms, 128 k-points) to 96 s (80 atoms, 32 k-points) on 16 vCPUs, summing to 50 min.", "Our DFT code, r²SCAN DFPT permittivity and Born charges with their ground state (20 atoms, 48 k-points, further k-points of its own for the field's response): 10 s on 16 vCPUs (AMD EPYC).", "phonopy, phonon spectrum and thermal properties from given force constants (20 atoms): 5 s on 4 vCPUs (AMD EPYC).", "phonopy, phonon density of states from given force constants (20 atoms): 3 s on 4 vCPUs (AMD EPYC).", "phonopy, phonon dispersion from given force constants (20 atoms): 2 s on 4 vCPUs (AMD EPYC).", "Together these used 13 vCPU-hours."]}}